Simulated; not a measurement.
{"formula": "V2CP", "space_group": "P6_3/mmc", "property": "orbital make-up of the electronic states", "method": {"name": "r²SCAN, with Löwdin's projections of the states", "program": "our DFT code", "known_error": "In our tests on 61 crystals, our DFT code and VASP agreed within 0.05 eV on a centre and 1 point on a share nine times in ten, but another choice of orbitals often changes a share by 10 to 60% of itself, and typically moves a centre by 0.1 eV, or by 0.3 for an early metal's d and 0.7 for a metal's p."}, "notes": ["Our DFT code projects the states on free atoms' orbitals, made orthogonal by Löwdin's method, and our own script averages over energy, so counts and shares are approximate.", "A shell's centre is the mean energy of the middle 80% of its filled states, over all its element's atoms, and its marks are the means around their 10% and 90% points. Its count includes its share of the bonds, so a formally empty shell has one too.", "Energies are from the Fermi level, and states are counted down to −17 eV. A shell may have gaps between its marks, so its centre is a mean and needn't be a level. Weight in a distant band can pull a mark far out, and the centre too.", "Densities of states are of both spins, and are converged to about 5%, except beside narrow peaks and in dips. Those at the Fermi level are averaged over about 0.1 eV, so beside a steep edge they take in its tail.", "The rest of the states lies in shells that aren't named, such as most elements' outer s, or in no orbital, as between the atoms. Most metals' empty p shells aren't projected on, so their neighbours' counts and shares take in part of that weight."], "values": {"filled_shells": {"V 3d": {"electrons_per_atom": 3.9, "centre_eV": -3.23, "lower_mark_eV": -7.6, "upper_mark_eV": -0.7}, "C 2p": {"electrons_per_atom": 3.3, "centre_eV": -4.71, "lower_mark_eV": -6.5, "upper_mark_eV": -3.2}, "P 3p": {"electrons_per_atom": 3.6, "centre_eV": -4.53, "lower_mark_eV": -7.3, "upper_mark_eV": -1.9}}, "states_at_the_fermi_level_per_eV_per_atom": 0.41, "mean_states_per_eV_per_atom_in_ranges_from_the_fermi_level": {"−1.5 to 0 eV": 0.4, "−0.3 to 0 eV": 0.4, "0 to 0.3 eV": 0.48, "0 to 1.5 eV": 0.98}, "shares_at_the_fermi_level_percent": {"V 3d": 86, "P 3p": 6, "C 2p": 4, "the rest": 4}, "states_at_the_fermi_level_per_eV_per_atom_of_its_element": {"V 3d": 0.72, "C 2p": 0.072, "P 3p": 0.094}}, "structure": {"cell": {"a": 3.068, "c": 10.817}, "sites": [["V", "4f", "1/3", "2/3", 0.5984], ["C", "2a", 0, 0, 0], ["P", "2c", "1/3", "2/3", 0.25]], "relaxed_in": "r²SCAN", "starting_structure": "a calculated one from the Materials Project"}, "ground_state": {"method": "r²SCAN", "program": "our DFT code", "energy_above_hull_meV_per_atom": 0, "magnetic_order": "none"}, "notes_on_the_results": {"notes": ["Within 1.5 eV of the Fermi level the density of states, per eV and atom and averaged over about 0.1 eV, is highest (1.74) at +1.15 eV. It stays above half of that from +0.63 to +1.43 eV. Within 1.5 eV of the Fermi level it is lowest (0.26) at −0.80 eV."]}, "run_times": {"this_property": ["Our DFT code, r²SCAN single point with density of states (8 atoms, 676 k-points, 3,750-point k-mesh for the density of states): 16 s on 4 vCPUs (AMD EPYC)."]}}